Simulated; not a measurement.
{"formula": "CuCd2(PO4)2", "space_group": "P-1", "property": "surface energy and band edges", "of": {"face": "(0 0 1)", "termination": "O, with O at 0.16 Å and Cd at 0.25 Å beneath it as cut"}, "method": {"name": "r²SCAN on a slab, with HSE06 for the band edges that are marked so", "program": "dft", "known_error": "Magnets with a gap are untested, and on ten faces of other crystals ionisation energies were on average 0.8 eV too low in r²SCAN and 0.4 eV off in HSE06, and up to 1.7 and 1.1 too low."}, "notes": ["The slab was started in the crystal's magnetic order, and no other was tried at the face.", "The band edges are the crystal's own, and leave out the face's states in the gap.", "The moments are sizes, for each element's outermost atoms, however deep those lie. Each is within a sphere whose radius is about 0.4 of its atom's shortest bond, so a change in that bond at the face changes the value by that alone.", "The cut breaks 7.9 Cd–O (2.25 Å) bonds per nm², for the two new faces together.", "The slab's atoms weren't shaken in DFT, so any distortion that orders the orbitals at the face may have been missed. In our tests with a U on six faces whose ions have a choice of orbitals, shaking lowered two surface energies, by 12 and 23%.", "The slab is bare and stoichiometric. A learned potential (PET-OMat) chose its cut and starting positions, from which r²SCAN relaxed it, with its middle held. A reconstruction may have been missed.", "The remaining notes are on the crystal's structure and ground state.", "r²SCAN can choose the wrong magnetic order, or give one to a crystal that really has none."], "caution": "The crystal's structure or ground state is in some doubt; see the notes after the results.", "values": {"surface_energy_J_per_m2": 0.46, "ionisation_energy_eV": 6.58, "electron_affinity_eV": 4.72, "ionisation_energy_hse06_eV": 7.66, "electron_affinity_hse06_eV": 3.55, "gap_at_face_eV": 1.74, "empty_surface_states_below_conduction_bottom_eV": 0.12, "tensile_surface_stress_averaged_over_directions_N_per_m": 0.7, "outer_atoms_move_out_from_slab_middle_A": {"O": 0.01}, "moment_within_spheres_of_topmost_atoms_μB": {"Cu": 0.69}, "their_moment_within_spheres_in_the_crystal_μB": {"Cu": 0.7}}, "structure": {"cell": {"a": 4.784, "b": 5.618, "c": 6.752, "alpha": 74.44, "beta": 86.59, "gamma": 70.13}, "sites": [["Cu", "1a", 0, 0, 0], ["Cd", "2i", 0.2964, 0.2813, 0.3096], ["P", "2i", 0.3726, 0.3171, 0.787], ["O", "2i", 0.204, 0.6028, 0.6767], ["O", "2i", 0.2301, 0.2236, 0.9929], ["O", "2i", 0.3091, 0.6941, 0.1621], ["O", "2i", 0.3801, 0.1333, 0.6519]], "relaxed_in": "r²SCAN", "starting_structure": "a measured one from the Crystallography Open Database", "slab": {"atoms": 78, "thickness_A": 19.5, "surface_cell": {"a": 4.78, "b": 10.61, "gamma": 84.8}}}, "ground_state": {"method": "r²SCAN", "program": "dft", "energy_above_hull_meV_per_atom": 0, "magnetic_order": "antiferromagnetic"}, "notes_on_the_results": {"notes": ["The remaining notes are on the crystal's structure and ground state.", "Without a U, the gap in r²SCAN of a compound with moments on an open d shell can be several times too narrow."]}, "run_times": {"this_property": ["The learned potential PET-OMat, first guess at the structure, which DFT may not use (26 atoms): 12 s on 4 vCPUs (Intel Xeon).", "The learned potential PET-OMat, screening and relaxations of candidate slabs, 4 runs: from 89 s (at most 96 atoms, 1 face) to 11 min (at most 200 atoms, 6 faces) on 16 vCPUs (AMD EPYC), summing to 24 min.", "r²SCAN relaxation in a fixed cell, 6 runs (spin-polarised, cell with vacuum): from 62 s (52 atoms, 8 k-points, 7 steps) to 3.9 min (130 atoms, 6 k-points, 7 steps) on 16 vCPUs (AMD EPYC), summing to 11 min.", "r²SCAN single point, 12 runs (spin-polarised): from 10 s (26 atoms, 40 k-points) to 3.5 min (130 atoms, 9 k-points, cell with vacuum) on 16 vCPUs (AMD EPYC), summing to 11 min.", "r²SCAN single point with band energies, 4 runs (spin-polarised): from 7 s (26 atoms, 30 k-points, bands at 1 k-point) to 8.1 min (130 atoms, 9 k-points, bands at 17 k-points, cell with vacuum) on 16 vCPUs (AMD EPYC), summing to 14 min.", "HSE06 single point with band energies (26 atoms, 30 k-points, bands at 5 k-points, spin-polarised): 69 s on 16 vCPUs (AMD EPYC).", "HSE06 single point, 3 runs (spin-polarised, cell with vacuum): from 2.1 min (52 atoms, 6 k-points) to 5.4 min (78 atoms, 4 k-points) on 16 vCPUs (AMD EPYC), summing to 11 min.", "Together these used 19 vCPU-hours.", "These runs were for 3 cuts of its faces together."]}}